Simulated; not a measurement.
{"formula": "La2Pd3CuSb4", "space_group": "P-4m2", "property": "optical response and colour of a metal", "method": {"name": "r²SCAN", "program": "dft", "known_error": "In our tests on 21 metals, its reflectance near 633 nm missed the measured one by 4 percentage points in the median, but by 19 to 28 in copper, TiN and AuAl₂, and in an earlier test by 38 in VN."}, "notes": ["The spectrum is that of independent particles, without local fields or spin–orbit coupling. The free electrons' damping isn't calculated, but taken as 0.1 eV. The transitions between bands are smeared by 0.1 eV, and their lifetimes, which would smooth peaks and dips, are left out.", "A reflectance is a flat surface's at normal incidence, and the colour is that of its mirror reflection in daylight. They and ε are means over polarisations. The film is free-standing and has that mean ε, and the sunlight is AM1.5G. The sphere is far smaller than the wavelength, and a value for a range is a mean over photon energy. The dip is the lowest clear local minimum from 390 to 750 nm, and its place is only rough.", "r²SCAN misplaces the f levels of La, so the transitions from or to them are unreliable.", "The lowest plasmon is taken as the first energy at which ε₁ rises through zero with an ε₂ under 2, or under 5 if that zero is sharp. The strongest peak of energy loss can lie far higher. Over 8 eV ε₁ often grazes zero, so the plasmon can be many eV wide, and another zero could have counted. Its energy hasn't been tested against measurement."], "structure": {"cell": {"a": 4.623, "c": 10.642}, "sites": [["La", "2g", 0, 0.5, 0.2386], ["Pd", "1a", 0, 0, 0], ["Pd", "2g", 0, 0.5, 0.628], ["Cu", "1b", 0.5, 0.5, 0], ["Sb", "1c", 0.5, 0.5, 0.5], ["Sb", "1d", 0, 0, 0.5], ["Sb", "2g", 0, 0.5, 0.8738]], "relaxed_in": "r²SCAN", "starting_structure": "a calculated one from the Alexandria database"}, "values": {"unscreened_plasma_energy_of_free_electrons_eV": 3.47, "least_unscreened_plasma_energy_over_polarisations_eV": 3.02, "polarisation_of_plasmon_and_onset": "across c", "lowest_plasmon_eV": 14.04, "interband_onset_eV": null, "reflectance_percent": {"450 nm": 49, "550 nm": 49, "633 nm": 49, "650 nm": 49}, "permittivity_at_633_nm": {"ε1": 3.8, "ε2": 18}, "dip_in_reflectance": {"wavelength_nm": 740, "reflectance_percent": 46}, "interband_ε2": {"0.5 eV": 68, "0.75 eV": 37, "1 eV": 21, "1.25 eV": 15, "1.5 eV": 15, "2 eV": 18, "3 eV": 12, "5 eV": 8.2}, "colour_CIELAB": {"L*": 76, "a*": -1, "b*": 0, "C*": 1}, "sunlight_absorbed_by_an_opaque_piece_percent": 46, "daylight_through_a_10_nm_film_percent": 26, "width_of_hyperbolic_range_eV": 0.0, "absorption_of_a_small_sphere_in_water_um2_per_um3": {"400 to 700 nm": 16, "700 to 1350 nm": 7.5}, "mean_interband_ε2_from_800_to_2500_nm": 28}, "ground_state": {"method": "r²SCAN", "program": "dft", "energy_above_hull_meV_per_atom": 20, "magnetic_order": "none"}, "notes_on_the_results": {"notes": ["The free electrons' plasma energy is 3.47 eV (3.7 across c and 3.0 along c). The plasmon is given for light polarised across c, where the crystal conducts best. That polarisation's ε₁ first rises through zero at 1.52 eV, but with an ε₂ of 15 that is too damped to count as a plasmon. The lowest zero that is sharp, or has little loss, is the plasmon at 14.04 eV.", "Up to 8 eV, the mean ε₂ of the transitions between bands has a local peak of 18 at 2.0 eV. For light polarised across c, the ε₂ of the transitions between bands is already over 1 at 0.3 eV, the lowest energy that is looked at, so no onset is given. A clear window, in which it stays under 1 just above the plasmon, is looked for only where the plasmon lies under 5 eV.", "At 633 nm, depending on the polarisation, it reflects 50% across c and 47% along c, a contrast of 4 points by the unrounded values.", "The absorption of a small sphere of it in water has no strong, clear peak between 0.5 and 5 eV, but rises to 53 μm² per μm³ by 5 eV. The sphere's plasmon needs ε₁ near −3.5 and a small ε₂.", "From 2.37 eV to 4.31 eV, ε₁ is negative for one polarisation and positive for another, and that is the widest of several such stretches. But to count as hyperbolic it has to be larger in size than ε₂ in both, and no such range is 0.05 eV wide. Within that stretch it comes nearest at 2.56 eV, where ε is −2.4 + 16i across c and 2.2 + 14i along c."]}, "run_times": {"this_property": ["r²SCAN single point with independent-particle optics (10 atoms, 256 k-points, 128-point k-mesh for the optics, 182 bands, k·p interpolation between the k-points): 3.4 min on 4 vCPUs (AMD EPYC)."]}}